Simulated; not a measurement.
{"formula": "Ga2AsP", "space_group": "I-42d", "property": "quasiparticle band gap", "method": {"name": "G₀W₀ from r²SCAN, without phonons or spin–orbit coupling, but for the values that name the coupling", "program": "dft", "known_error": "In our tests on 44 semiconductors without heavy atoms, none an oxide, G₀W₀ from r²SCAN missed the measured band gap by 0.15 eV on average, and was more often too wide."}, "notes": ["For the gap with spin–orbit coupling, each band edge is moved as the coupling moves it in r²SCAN.", "The DFT code gives the quasiparticle levels, and our own scripts extrapolate them in plane waves and k-points and interpolate them onto a denser mesh of k-points."], "values": {"band_gap_eV": 2.13, "gap_type": "direct", "valence_top_at": "Γ", "conduction_bottom_at": "Γ", "least_direct_gap_eV": 2.13, "numerical_error_eV": 0.06, "quasiparticle_weight_at_valence_top": 0.78, "quasiparticle_weight_at_conduction_bottom": 0.79, "gap_between_the_same_states_in_r²SCAN_eV": 1.65, "gap_between_the_same_states_with_bare_exchange_eV": 7.0, "band_gap_with_spin_orbit_eV": 2.07, "least_direct_gap_with_spin_orbit_eV": 2.07}, "measured": ["Measured on Ga2AsP (alloy, F-43m): band gap 2.0 eV (300 K).", "Measured on GaP0.5As0.5 (alloy, F-43m): smallest direct gap 2.04 eV (polycrystal, 1e+17 carriers per cm³, 300 K, electroreflectance)."], "structure": {"cell": {"a": 5.558, "c": 11.104}, "sites": [["Ga", "8d", 0.2621, 0.25, 0.125], ["As", "4a", 0, 0, 0], ["P", "4b", 0, 0, 0.5]], "relaxed_in": "r²SCAN", "starting_structure": "a calculated one from the Alexandria database"}, "ground_state": {"method": "r²SCAN", "program": "dft", "energy_above_hull_meV_per_atom": 3, "band_gap_eV": 1.65, "magnetic_order": "none"}, "notes_on_the_results": {"notes": ["On 108 k-points, with the screening and the empty bands cut off at 100 eV, G₀W₀'s gap is an unconverged 2.24 eV. Extrapolating the mesh, from 32 and 108 points, changes that by +0.02 eV. Extrapolating the basis, by runs with harder PAW files and cutoffs of up to 260 eV on a coarser mesh, and by a remainder that is fitted to higher cutoffs in small cells, changes it by −0.13 eV. The numerical error is about ±0.06 eV, mostly from the basis.", "The remaining notes are on the crystal's structure and ground state.", "An estimate puts this formula's other structure higher. It rests on a stored DFT result in the DFT code's r²SCAN+rVV10, shifted by a fit to the scale of the DFT code's r²SCAN. Only the shift depends on a structure that a learned potential relaxed."]}, "run_times": {"this_property": ["G₀W₀@r²SCAN quasiparticle energies with their ground state, 6 runs (8 atoms): from 9 s (4 k-points, 435 bands, 100 eV screening cutoff) to 64 s (4 k-points, 1,695 bands, 260 eV screening cutoff) on 4 vCPUs (AMD EPYC), summing to 2.7 min.", "G₀W₀@r²SCAN quasiparticle energies with their ground state (8 atoms, 108 k-points, 435 bands, 100 eV screening cutoff): 51 s on 16 vCPUs (AMD EPYC).", "r²SCAN single point with band energies (8 atoms, 75 k-points, bands at 21 k-points): 12 s on 4 vCPUs (AMD EPYC).", "r²SCAN+SOC single point with band energies (8 atoms, 75 k-points, with a search for the band edges over many further k-points): 11 s on 16 vCPUs (AMD EPYC).", "Together these used 28 vCPU-minutes."]}}